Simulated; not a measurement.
{"subject": "a clean grain boundary", "material": "Ta (bcc)", "boundary": "Σ3 (11-1)/(-1-15)[1-10] asymmetric tilt boundary", "method": "Plane-wave PAW DFT in our DFT code, at 0 K, without vibrations or spin–orbit coupling. The cell is a periodic bicrystal of 87 atoms, with two equivalent boundaries about 14 Å apart. r²SCAN relaxed its atoms (to 0.01 eV/Å, from a shaken start in place of the program's test for saddles) and its third vector, with the other two held at r²SCAN's bulk lattice. The boundary's energy is the bicrystal's excess over the perfect crystal, on the same k-points in the plane. The work of separation is the energy to part one boundary into two faces in the same repeat, so it has no plastic work and no larger reconstruction. The faces are as the cut leaves them, and may keep part of the boundary. r²SCAN relaxed the faces on a coarser mesh, and their energy is on the bicrystal's. The values in PBEsol and RPBE are single points on r²SCAN's structures, scaled evenly to each method's own bulk volume. The bicrystal's mesh has 54 k-points, a Gaussian smearing of 0.15 eV is extrapolated to none, and the smooth cutoff's middle is 450 eV in r²SCAN, 450 eV in PBEsol and 450 eV in RPBE. The search for lower electronic states was on for these energies.", "search": "Potentials only proposed the structures. 968 trials, many with annealing, varied the grains' slide and the boundary's number of atoms, in repeats of up to 2 coincidence cells. Most ran on the learned potential NEP89, and the learned potential PET-MAD ranked the best. The first two searches, which were independent, ended on the same energy. r²SCAN relaxed 2 candidates, and this is the lowest that ended soundly, or the simplest within 0.003 J/m² plus 0.7% of it. The cut is the weakest that the potential found among 60 flat and wavy ones, with the two weakest compared in r²SCAN.", "lab_check": "This sort missed its lab check, of clean boundaries in metals. The median of three of our higher-energy boundaries stood for a polycrystal. The energies were measured hot, and ours are at 0 K. Works of separation are unchecked.", "our_tests": "These are of samples from all our crystals. Of 62 boundaries searched again, about three times as long and from other seeds, 4 fell by 3 to 5% in energy and no other by over 1%. In 30, grains 1.7 times as thick changed the energy by 1.3% on average (at most 6.5%), and the excess volume by 0.03 Å (10% of its mean). Relaxing 13 again, with no symmetry and the program's own tolerances and test for saddles, left 12 within 0.5%, while one grain of the other transformed. On six, VASP's r²SCAN was within 3% of our DFT code's in the work of separation, and in the energy within 4%, or 0.003 J/m² for a twin of 0.02.", "geometry": {"disorientation_deg": 60.0, "lower_grain's_directions": {"x": "[1-10]", "y": "[-1-1-2]"}, "r²SCAN_lattice_constants_A": [3.305, 3.305, 3.305], "in_series": ["the misorientation of the (111) twin, on other planes through [1-10], at 70.5° (the plane's inclination to (111))"]}, "boundary_energy_J_m2": {"r²SCAN": 0.59, "PBEsol": 0.628, "RPBE": 0.563}, "work_of_separation_J_m2": {"r²SCAN": 5.24, "PBEsol": 5.35, "RPBE": 4.54}, "agreement": "The methods agree on the sign of the boundary's energy, and span 11% of r²SCAN's value. The methods agree on the sign of the work of separation, and span 15% of r²SCAN's value.", "r²SCAN_plain_faces": {"about": "r²SCAN relaxed the perfect crystal's slab, 14 Å thick or more and in its smallest repeat, at the flat cut on this plane that the potential found weakest. Where the grains' planes differ, it's the mean of their two slabs. The work to those faces is the work of that cleaving less the boundary's energy.", "work_of_cleaving_the_perfect_crystal_J_m2": 5.82, "work_of_separation_to_those_faces_J_m2": 5.23}, "r²SCAN_form": {"about": "A bond joins atoms within 3.99 Å. An atom is disturbed if its nearest shells, of twelve or more atoms, lie, as a root mean square, over a tenth of the shortest bond from their places in either grain. A hole's radius is the distance from its middle to the nearest nucleus. Counts are for one boundary.", "excess_volume_A3_per_A2": 0.05, "repeat_in_coincidence_cells": 1, "repeat's_area_A2": 56.8, "the_boundary's_plane_is": "no mirror or glide plane", "disturbed_atoms_per_nm2": 21.1, "net_bonds_missing_per_nm2": 0.0, "bonds_cut_in_separation_per_nm2": 58.1, "shortest_distances_A": {"bicrystal": {"Ta–Ta": 2.58}, "bulk": {"Ta–Ta": 2.86}}, "roomiest_hole's_radius_A": {"bicrystal": 2.01, "bulk": 1.85}}, "r²SCAN_sites": {"about": "The 12 most disturbed of the boundary's unlike sites, and then the bulk's.", "columns": ["element", "height_over_the_boundary_A", "in_each_repeat", "bonds", "shortest_bond_A", "mean_bond_A", "voronoi_volume_A3", "bader_charge_e"], "rows": [["Ta", 0.31, 1, 14, 2.58, 3.09, 17.5, -0.18], ["Ta", -0.67, 1, 12, 2.58, 2.95, 17.1, -0.31], ["Ta", 0.53, 1, 14, 2.83, 3.06, 18.5, 0.13], ["Ta", 0.73, 1, 16, 2.78, 3.23, 19.5, 0.0], ["Ta", -0.43, 1, 14, 2.84, 3.05, 18.4, 0.09], ["Ta", -0.31, 1, 14, 2.79, 3.12, 19.2, 0.0], ["Ta", 1.31, 1, 13, 2.64, 3.01, 17.5, -0.11], ["Ta", 1.45, 1, 14, 2.82, 3.07, 18.7, 0.15], ["Ta", -1.46, 1, 14, 2.85, 3.04, 18.2, 0.1], ["Ta", -1.35, 1, 15, 2.81, 3.15, 18.6, 0.0], ["Ta", 2.22, 1, 14, 2.71, 3.07, 17.6, -0.1], ["Ta", -1.44, 1, 14, 2.63, 3.09, 17.7, -0.17], ["Ta", "bulk", null, 14, 2.86, 3.05, 18.0, 0.0]]}, "r²SCAN_other_forms": [{"repeat_in_coincidence_cells": 2, "boundary_energy_J_m2": 0.666, "excess_volume_A3_per_A2": 0.08}], "r²SCAN_structure": {"about": "The relaxed bicrystal, in Cartesian Å. One boundary lies at z = 13.88, and the other at about 0.", "cell": [[4.674, 0.0, 0.0], [2.337, 12.143, 0.0], [0.0, -5.243, 27.767]], "atoms": ["Ta 1.17 0.66 0.03", "Ta 5.84 8.55 0.28", "Ta 3.51 2.12 0.96", "Ta 5.84 6.03 1.04", "Ta 3.51 10.15 1.06", "Ta 1.17 3.39 1.91", "Ta 3.51 7.44 1.99", "Ta 5.84 11.51 2.04", "Ta 3.51 4.72 2.89", "Ta 1.17 0.69 2.90", "Ta 5.84 8.79 3.02", "Ta 3.51 2.03 3.84", "Ta 5.84 6.07 3.88", "Ta 3.51 10.12 3.92", "Ta 1.17 3.38 4.78", "Ta 3.51 -0.67 4.85", "Ta 3.51 7.41 4.86", "Ta 1.17 0.69 5.77", "Ta 3.51 4.71 5.78", "Ta 5.84 8.77 5.83", "Ta 3.51 2.02 6.72", "Ta 5.84 6.07 6.74", "Ta 3.51 10.13 6.76", "Ta 1.17 3.37 7.66", "Ta 3.51 7.43 7.71", "Ta 3.51 -0.69 7.72", "Ta 3.51 4.73 8.63", "Ta 1.17 0.67 8.63", "Ta 5.84 8.76 8.71", "Ta 3.51 2.02 9.57", "Ta 5.84 6.07 9.61", "Ta 3.51 10.11 9.65", "Ta 1.17 3.36 10.46", "Ta 3.51 -0.69 10.58", "Ta 3.51 7.42 10.60", "Ta 1.17 0.63 11.45", "Ta 3.51 4.70 11.50", "Ta 5.84 8.76 11.57", "Ta 3.51 2.00 12.42", "Ta 5.84 6.11 12.45", "Ta 1.17 -2.12 12.53", "Ta 5.84 3.59 13.21", "Ta 3.51 -0.66 13.45", "Ta 3.51 7.19 13.57", "Ta 1.17 1.21 14.19", "Ta 5.84 8.81 14.42", "Ta 3.51 4.13 14.62", "Ta 1.17 -1.23 15.19", "Ta 5.84 6.13 15.33", "Ta 3.51 1.22 15.72", "Ta 3.51 8.36 16.11", "Ta 5.84 3.47 16.28", "Ta 3.51 -1.50 16.70", "Ta 3.51 5.72 16.94", "Ta 1.17 0.79 17.29", "Ta 5.84 7.95 17.62", "Ta 3.51 3.04 17.87", "Ta 1.17 -1.94 18.28", "Ta 5.84 5.26 18.51", "Ta 3.51 0.33 18.88", "Ta 3.51 7.48 19.21", "Ta 5.84 2.59 19.49", "Ta 3.51 -2.41 19.85", "Ta 3.51 4.78 20.14", "Ta 1.17 -0.10 20.46", "Ta 5.84 7.00 20.79", "Ta 3.51 2.12 21.11", "Ta 1.17 -2.83 21.40", "Ta 5.84 4.31 21.77", "Ta 3.51 -0.58 22.05", "Ta 3.51 6.57 22.37", "Ta 1.17 1.64 22.74", "Ta 3.51 -3.30 22.97", "Ta 3.51 3.86 23.38", "Ta 1.17 -1.05 23.64", "Ta 5.84 6.11 23.97", "Ta 3.51 1.18 24.31", "Ta 1.17 -3.75 24.55", "Ta 5.84 3.43 24.98", "Ta 3.51 -1.46 25.15", "Ta 3.51 5.68 25.54", "Ta 1.17 0.77 25.92", "Ta 3.51 -4.01 26.06", "Ta 3.51 2.77 26.64", "Ta 1.17 -1.91 26.84", "Ta 5.84 5.69 27.06", "Ta 3.51 -0.29 27.68"]}, "notes_on_the_results": {"doubts": ["In r²SCAN the cleaved cell is spin-polarised."]}, "run_times": ["search for the boundary's low forms, on the learned potential NEP89 (in LAMMPS) and the learned potential PET-MAD, 2 runs: 351 to 446 s each on 16 vCPUs (AMD EPYC).", "r²SCAN relaxation of the bulk, in our DFT code (1 atoms): 16 s on 16 vCPUs (AMD EPYC).", "r²SCAN relaxation of one form of the boundary, with single points of it and of the perfect crystal, in our DFT code (87 atoms): 480 s on 16 vCPUs (AMD EPYC).", "r²SCAN relaxation of one form of the boundary, with single points of it and of the perfect crystal, in our DFT code (168 atoms): 904 s on 32 vCPUs (AMD EPYC).", "r²SCAN single points of the bicrystal and the perfect crystal, in our DFT code, 2 runs (87 to 168 atoms): 81 to 225 s each on one H100.", "search for the weakest cut, on the learned potential PET-MAD (87 atoms): 61 s on 16 vCPUs (AMD EPYC).", "r²SCAN relaxation and single point of the cleaved cell, in our DFT code, 3 runs (45 to 87 atoms): 103 to 262 s each on one H100.", "PBEsol relaxation of the bulk, in our DFT code (1 atoms): 15 s on 16 vCPUs (AMD EPYC).", "PBEsol single points of the bicrystal and the perfect crystal, in our DFT code (87 atoms): 44 s on one H100.", "PBEsol single point of the cleaved cell, in our DFT code (87 atoms): 38 s on one H100.", "RPBE relaxation of the bulk, in our DFT code (1 atoms): 19 s on 16 vCPUs (AMD EPYC).", "RPBE single points of the bicrystal and the perfect crystal, in our DFT code (87 atoms): 45 s on one H100.", "RPBE single point of the cleaved cell, in our DFT code (87 atoms): 40 s on one H100.", "search for the perfect crystal's weakest flat cut, on the learned potential PET-MAD (15 atoms): 26 s on 8 vCPUs (AMD EPYC).", "r²SCAN relaxation and single point of the cleaved cell, in our DFT code (15 atoms): 1,878 s on 8 vCPUs (Intel Xeon)."]}